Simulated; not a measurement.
{"series": "Hf0.5Zr0.5O2 with 2n In on cation sites and n anion vacancies, in a cell of 32 formula units, stress-free", "what_changes": "the number n", "about": "These values are gathered from the members' own records, and the series may have further members that aren't given here. A pair of members is compared in the methods that have both. The methods disagree on it if two put it in opposite orders, each by more than any stated margin, and it's otherwise too close to tell if one is within that margin. Signs are counted likewise. A percentage is null where the mean size is within the margin. Agreement between methods doesn't show that they're right.", "quantities": [{"quantity": "the monoclinic (P2₁/c) phase's energy over the polar phase's, in meV per formula unit"}, {"quantity": "the tetragonal (P4₂/nmc) phase's energy over the polar phase's, in meV per formula unit"}, {"quantity": "the polar phase's gap, in eV", "methods_and_checks": ["DFT, from structures that the learned potential PET-MAD proposed. Each semilocal functional has its own relaxations, and any other method is a single point on those of r²SCAN+rVV10. The gap counts a defect's level. The nearest checks against measurements follow. The HSE06 gap, against a film of Hf0.5Zr0.5O2: 6% too high on 1 value (mark 10%). This met our marks."], "agreement": {"margin": 0.03, "all methods": {"on_each_pair's_order": {"agree": 2, "disagree": 0, "too_close_to_tell": 1}}, "r²SCAN against r²SCAN+rVV10": {"on_each_pair's_order": {"agree": 2, "disagree": 0, "too_close_to_tell": 1}, "mean_difference": 0.00667, "mean_absolute_difference_as_percent_of_the_mean_size": 0.3}, "PBEsol against r²SCAN+rVV10": {"on_each_pair's_order": {"agree": 2, "disagree": 0, "too_close_to_tell": 1}, "mean_difference": -0.557, "mean_absolute_difference_as_percent_of_the_mean_size": 14.0}, "LDA against r²SCAN+rVV10": {"on_each_pair's_order": {"agree": 2, "disagree": 0, "too_close_to_tell": 1}, "mean_difference": -0.423, "mean_absolute_difference_as_percent_of_the_mean_size": 10.6}, "HSE06 against r²SCAN+rVV10": {"on_each_pair's_order": {"agree": 2, "disagree": 0, "too_close_to_tell": 1}, "mean_difference": 1.09, "mean_absolute_difference_as_percent_of_the_mean_size": 27.4}}}, {"quantity": "the barrier to uniform reversal by the tetragonal structure, in meV per formula unit"}, {"quantity": "the barrier to uniform reversal across the cation planes, in meV per formula unit"}, {"quantity": "the barrier on the lowest free path found, in meV per formula unit"}, {"quantity": "the polarisation that reverses by the tetragonal structure, in μC/cm²", "methods_and_checks": ["DFT, from structures that the learned potential PET-MAD proposed. Each semilocal functional has its own relaxations, and any other method is a single point on those of r²SCAN+rVV10. The nearest checks against measurements follow, for r²SCAN+rVV10. The polarisation by the tetragonal route, against spontaneous ones inferred from Y-doped HfO2 films: 12% off on 3 values (mark 20%). This met our marks. That polarisation, against √3 times the remanent one of (111) HfO2 films with Ce, Y or Zr: 2.1 times as large on 5 values (mark 20%); the changes are 46% off; 2 of 2 go the right way. This missed our marks. A remanent value counts only the part of a film that is polar and switches."], "agreement": {"margin": 0.3, "all methods": {"on_each_pair's_order": {"agree": 1, "disagree": 0}}, "r²SCAN against r²SCAN+rVV10": {"on_each_pair's_order": {"agree": 1, "disagree": 0}, "mean_difference": -1.65, "mean_absolute_difference_as_percent_of_the_mean_size": 3.4}, "PBEsol against r²SCAN+rVV10": {"on_each_pair's_order": {"agree": 1, "disagree": 0}, "mean_difference": 0.45, "mean_absolute_difference_as_percent_of_the_mean_size": 0.9}, "LDA against r²SCAN+rVV10": {"on_each_pair's_order": {"agree": 1, "disagree": 0}, "mean_difference": 1.0, "mean_absolute_difference_as_percent_of_the_mean_size": 4.0}}}, {"quantity": "the polarisation that reverses across the cation planes, in μC/cm²", "methods_and_checks": ["DFT, from structures that the learned potential PET-MAD proposed. Each semilocal functional has its own relaxations, and any other method is a single point on those of r²SCAN+rVV10. The nearest checks against measurements follow, for r²SCAN+rVV10. The polarisation by the tetragonal route, against spontaneous ones inferred from Y-doped HfO2 films: 12% off on 3 values (mark 20%). This met our marks. That polarisation, against √3 times the remanent one of (111) HfO2 films with Ce, Y or Zr: 2.1 times as large on 5 values (mark 20%); the changes are 46% off; 2 of 2 go the right way. This missed our marks. A remanent value counts only the part of a film that is polar and switches."], "agreement": {"margin": 0.3, "all methods": {"on_each_pair's_order": {"agree": 1, "disagree": 0}}, "r²SCAN against r²SCAN+rVV10": {"on_each_pair's_order": {"agree": 1, "disagree": 0}, "mean_difference": 0.95, "mean_absolute_difference_as_percent_of_the_mean_size": 1.4}, "PBEsol against r²SCAN+rVV10": {"on_each_pair's_order": {"agree": 1, "disagree": 0}, "mean_difference": -0.25, "mean_absolute_difference_as_percent_of_the_mean_size": 0.4}, "LDA against r²SCAN+rVV10": {"on_each_pair's_order": {"agree": 1, "disagree": 0}, "mean_difference": 1.5, "mean_absolute_difference_as_percent_of_the_mean_size": 3.0}}}]}